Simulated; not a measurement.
{"material": "A free film of monoclinic (P2₁/c) HfO2 with (111) faces, 5 layers of cations thick, at -1.5% biaxial strain, bare", "series": ["A free film of monoclinic (P2₁/c) HfO2 with (111) faces, 5 layers of cations thick, bare. What changes is the strain.", "A free film of HfO2 with faces that come from the fluorite cube's {111}, 5 layers of cations thick, at -1.5% biaxial strain, bare. What changes is the phase and its face.", "A free film of a compound in the phase monoclinic (P2₁/c) with (111) faces, 5 layers of cations thick, at -1.5% biaxial strain, bare. What changes is the compound."], "method": "Plane-wave PAW DFT in VASP 6.6.1, with static nuclei and a 600 eV cutoff, on a neutral periodic film of Hf20O40 with 14 Å of vacuum and a dipole correction. It was cut from the crystal's r²SCAN+rVV10 structure (indexed on a cell of 5.087, 5.183 and 5.249 Å at 90.0°, 99.3° and 90.0°), with a face of 7.153 × 7.266 Å at 114.9°. Energies are on a 1×2 k-mesh that is shifted off Γ. Levels are on a 2×2 one with Γ, which can miss a band's edge, and so are HSE06's energies, as differences from r²SCAN+rVV10's. One-shot HSE06 is HSE06's energy and levels on r²SCAN+rVV10's orbitals, without self-consistency. There is no vibrational energy, substrate or electrode. The learned potential PET-MAD, with an electrostatic term of ours, relaxed 267 arrangements of a face on 1 cut between the layers of cations, with the inside held, and then 10 whole films. It also relaxed 4 starts made from the forms that like films take at another thickness or strain, in a smaller cell or in a like compound. With steps from PET-MAD, r²SCAN+rVV10 relaxed 1 structure. No larger cell was searched, and no other phase unless this film or a like one fell into it. Every atom was free, with no symmetry. The other functionals' values are single points on that structure and on its crystal's. By our own marks, a film keeps its phase if at most a twentieth of its middle layers' bonds break, as few are new, and as vectors they lie within 0.42 Å of the crystal's on average. A bond that moves by over 1.2 Å counts as broken.", "known_errors": ["r²SCAN+rVV10's bare surface energies, as means over Wulff shapes, against 17 measured on oxides, nearly all by calorimetry on powders: 28% off on average (our mark is 25%), and 7 are too large in size; the changes between them are 79% off (mark 50%), and 37 of 49 go the right way. This missed our marks. The measurements disagree too: monoclinic ZrO2 has 3.45 J/m² by its heat of solution (Radha et al., 2009), and 1.93 by that of adsorbing water (Drazin and Castro, 2015).", "r²SCAN+rVV10's shifts of the outer atoms, against 18 from diffraction on TiO2, Al2O3, MgO and ZnO: 64% off on average (our mark is 40%), and 12 are too large in size; 16 of 18 have the right sign. This missed our marks.", "The crystals' ionisation energies in HSE06, one-shot or self-consistent, against 9 from photoemission on oxides and GaN: 7% off on average (our mark is 10%), and 3 are too large in size; the changes between them are 71% off (mark 50%), and 24 of 27 go the right way. This missed our marks.", "A search with twice the effort, from another seed, found a lower form, by over 0.02 J/m², in 0 of 40 bare films that keep their phase. The largest gain was 0.00 J/m², or 0% of their mean surface energy.", "The records give the forms so found, but a film with no such start may have missed as much.", "In PBEsol, Quantum ESPRESSO's energies for each area differ from VASP's by 1.1% on average, in 82 of our bare films.", "On average over the 348 of our bare HfO2 films that had both, one-shot HSE06 differs from self-consistent HSE06 by 0.3% in the energy for each area, +0.05 eV (+0.6%) in the ionisation energy and +0.13 eV (+2.5%) in the gap.", "Another code, our DFT code, with its own PAW files, puts the polar, antipolar and tetragonal crystals' r²SCAN+rVV10 energies over the monoclinic's within 2.1 meV per cation of VASP's, and within 3.5%."], "thickness_at_the_crystal's_density_nm": 1.42, "r²SCAN+rVV10_phase": "Of the 56 bonds that its middle has as cut, it has broken 0, and it has made 0 new. As vectors they lie 0.05 Å from the crystal's. The coordination there is 6.7. So it keeps its phase.", "energies": {"about": "The film's energy over that of its crystal under the same strain, for the area of its two faces, so it's their mean.", "surface_energy_J_per_m2": {"r²SCAN+rVV10": 1.677, "r²SCAN": 1.423, "PBEsol": 1.341, "LDA": 1.592, "one-shot HSE06": 1.281, "spread_as_percent_of_the_main_value": 24}, "the_compound's_usual_phase": "monoclinic (P2₁/c)", "the_film's_energy_over_that_phase's_crystal_meV_per_cation": {"r²SCAN+rVV10": 511.1, "r²SCAN": 443.7, "PBEsol": 414.5, "LDA": 471.1, "one-shot HSE06": 400.5}, "its_own_crystal's_part_of_that_meV_per_cation": {"r²SCAN+rVV10": 17.6, "r²SCAN": 25.0, "PBEsol": 19.8, "LDA": 2.7, "one-shot HSE06": 23.7}}, "r²SCAN+rVV10_stress": {"about": "The film's stress beyond its crystal's, as the mean of its two faces. It's positive where a face would shrink, and x is along the cell's first axis.", "surface_stress_N_per_m": {"xx": 5.12, "yy": 1.76, "xy": -1.73}, "the_crystal's_own_GPa": {"xx": -6.77, "yy": -4.4, "xy": 1.08}}, "levels_eV": {"the_top's_vacuum_over_the_bottom's": {"r²SCAN+rVV10": 0.0, "r²SCAN": 0.0, "PBEsol": 0.0, "LDA": 0.0}, "about_the_edges": "Against the vacuum beside each face. The film's own edges are its last filled and first empty levels, wherever in the film they lie. The crystal's edges are those of the bulk, placed by the mean potential at the middle layers' cations, so they leave out surface states and confinement.", "the_film's_own_edges": {"r²SCAN+rVV10": {"top": {"ionisation_energy": 7.29, "electron_affinity": 2.71}, "bottom": {"ionisation_energy": 7.29, "electron_affinity": 2.71}, "gap": 4.58}, "one-shot HSE06": {"top": {"ionisation_energy": 8.04, "electron_affinity": 2.25}, "bottom": {"ionisation_energy": 8.04, "electron_affinity": 2.25}, "gap": 5.79}}, "the_crystal's_edges": {"r²SCAN+rVV10": {"top": {"ionisation_energy": 7.54, "electron_affinity": 2.82}, "bottom": {"ionisation_energy": 7.54, "electron_affinity": 2.82}, "gap": 4.72}, "one-shot HSE06": {"top": {"ionisation_energy": 8.28, "electron_affinity": 2.36}, "bottom": {"ionisation_energy": 8.28, "electron_affinity": 2.36}, "gap": 5.92}}}, "r²SCAN+rVV10_structure": {"about": "Coordinations are Hoppe's effective ones, with their weighted bond lengths. An anion's charge is Bader's, with its hydrogens'. A face's anions are those down to 1.2 Å under its outer layer of cations.", "space_group_within_0.05_A": "P-1", "its_cut_leaves_two_like_faces": true, "the_crystal": {"coordination": 6.8, "bond_A": 2.116, "bader_charge_e": 2.65, "anions": ["4 O on 3 cations at 2.07 Å, -1.30 e", "4 O on 4 cations at 2.17 Å, -1.35 e"]}, "layers_of_cations_from_the_top": {"coordination": [5.6, 6.7, 6.7, 6.7, 5.6], "bond_A": [2.092, 2.111, 2.113, 2.111, 2.092], "bader_charge_e": [2.62, 2.65, 2.65, 2.65, 2.62]}, "spacings_between_them_A": [2.843, 2.852, 2.852, 2.843], "their_changes_from_the_crystal's_percent": [0.1, 0.4, 0.4, 0.1], "each_face's_anions_and_any_foreign_ones_inside": {"top": ["2 O on 2 cations at 1.99 Å, -1.26 e", "4 O on 3 cations at 2.13 Å, -1.33 e", "2 O on 4 cations at 2.19 Å, -1.34 e"], "bottom": ["2 O on 2 cations at 1.99 Å, -1.26 e", "4 O on 3 cations at 2.13 Å, -1.33 e", "2 O on 4 cations at 2.19 Å, -1.34 e"]}, "cell_A": [[7.153, 0.0, 0.0], [-3.058, 6.591, 0.0], [0.0, 0.0, 27.6]], "fractional_positions": {"O": "0.3157 0.2558 0.7471; 0.9560 0.3561 0.7378; 0.5096 0.9735 0.7352; 0.9341 0.8531 0.7284; 0.1654 0.6820 0.6881; 0.5616 0.5470 0.6854; 0.0992 0.1699 0.6693; 0.7452 0.2766 0.6633; 0.6845 0.9162 0.6455; 0.3325 0.0175 0.6377; 0.8826 0.6611 0.6301; 0.2811 0.5035 0.6226; 0.5234 0.3434 0.5842; 0.9200 0.1794 0.5759; 0.4681 0.8292 0.5696; 0.1327 0.9374 0.5591; 0.0333 0.5657 0.5446; 0.6995 0.6779 0.5349; 0.2490 0.3334 0.5258; 0.6423 0.1649 0.5188; 0.8914 0.0019 0.4812; 0.2846 0.8333 0.4742; 0.8342 0.4888 0.4651; 0.5004 0.6010 0.4554; 0.4009 0.2293 0.4409; 0.0656 0.3376 0.4304; 0.6137 0.9874 0.4241; 0.0103 0.8233 0.4158; 0.2526 0.6633 0.3774; 0.6511 0.5057 0.3699; 0.2012 0.1492 0.3623; 0.8493 0.2506 0.3545; 0.7885 0.8902 0.3367; 0.4345 0.9969 0.3307; 0.9721 0.6198 0.3146; 0.3683 0.4848 0.3119; 0.5997 0.3136 0.2716; 0.0242 0.1931 0.2649; 0.5777 0.8107 0.2622; 0.2181 0.9111 0.2529", "Hf": "0.2533 0.0006 0.7118; 0.7893 0.0599 0.7098; 0.2528 0.4386 0.7033; 0.8450 0.5490 0.7005; 0.6030 0.6513 0.6101; 0.1705 0.7228 0.6062; 0.6369 0.1262 0.6004; 0.1980 0.1957 0.5966; 0.9683 0.3109 0.5047; 0.5338 0.3854 0.5026; 0.9999 0.7813 0.4974; 0.5654 0.8559 0.4953; 0.3357 0.9710 0.4034; 0.8969 0.0405 0.3996; 0.3632 0.4440 0.3938; 0.9307 0.5155 0.3899; 0.6888 0.6178 0.2995; 0.2809 0.7282 0.2967; 0.7444 0.1069 0.2902; 0.2805 0.1662 0.2882"}}, "run_times": ["a crystal's r²SCAN+rVV10 relaxation in VASP, with steps from PET-MAD (12 atoms): 473 s on 16 vCPUs (AMD EPYC).", "a crystal's r²SCAN+rVV10 relaxation in VASP, with steps from PET-MAD (12 atoms): 770 s on 8 vCPUs (AMD EPYC).", "a search of the faces with the learned potential PET-MAD, 2 runs (60 atoms): 186 to 211 s each on 16 vCPUs (AMD EPYC, Intel Xeon).", "a film's r²SCAN+rVV10 relaxation in VASP, with steps from PET-MAD (60 atoms): 743 s on 16 vCPUs (AMD EPYC).", "relaxations with the learned potential PET-MAD (60 atoms): 40 s on 8 vCPUs (AMD EPYC).", "a film's single points in VASP, in r²SCAN+rVV10, r²SCAN, PBEsol and the LDA, with Bader's charges by critic2 (60 atoms): 875 s on 16 vCPUs (Intel Xeon).", "a film's one-shot HSE06 single point in VASP, after one in r²SCAN+rVV10 (60 atoms): 1,309 s on 16 vCPUs (AMD EPYC).", "a crystal's single points in VASP, in r²SCAN+rVV10, r²SCAN, PBEsol and the LDA, with Bader's charges by critic2, 2 runs (12 atoms): 193 to 330 s each on 8 vCPUs (AMD EPYC).", "a crystal's one-shot HSE06 single point in VASP, after one in r²SCAN+rVV10, 3 runs (12 atoms): 135 to 345 s each on 8 vCPUs (AMD EPYC).", "a crystal's single points in VASP, in r²SCAN+rVV10, r²SCAN, PBEsol and the LDA, with Bader's charges by critic2 (12 atoms): 176 s on 16 vCPUs (AMD EPYC)."]}